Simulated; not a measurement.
{"fragment": "NH", "formula": "HN", "face": "NbSi₂(10-12)", "about": "Part of a network of reactions for the thermal atomic layer deposition of NbSi2 on itself. The slab was cut from the crystal at rev-vdW-DF2's lattice (a = 4.810, c = 6.607 Å), and is 7.6 Å thick, with its lowest 52% of atoms held and Si outermost. In rev-vdW-DF2 it had the lowest surface energy, by only 1 to 3%, of 24 endings of 6 low-index faces that aren't polar, each in its smallest cell, at chemical potentials midway between those of the film's equilibria with its two neighbouring solids. In rev-vdW-DF2's tests of this slab with Cl, CO and an adatom, a finer k-mesh than the energies' moved an energy of adsorption by up to 0.006 eV (0.5%), a wider cell (where the site was the same) by 0.01 eV (1.0%), and more held layers by 0.03 eV (2.5%), where the percentages are of those energies' mean size.", "method": "Plane-wave PAW DFT. rev-vdW-DF2 made the structures and vibrations, from starts that learned potentials proposed, and r²SCAN+rVV10, optB88-vdW and RPBE are single points on those structures. optB88-vdW is close kin to rev-vdW-DF2, so their agreement shows little, and RPBE has no dispersion, so it binds large fragments too weakly. A star marks what is adsorbed. Each fragment is alone in its cell on a clean face, where a film that grows is crowded and rough. Energies are electronic, with no zero-point energy unless they say so. The slab is Nb27Si60, with its lowest 45 atoms held, in a cell of 1.53 nm² by 22.5 Å, with a dipole correction. Its k-mesh is 2×2 shifted for structures and 3×3 shifted for energies, which are extrapolated from a Gaussian smearing of 0.2 eV. Each energy had a search for lower electronic states. rev-vdW-DF2's also tested for a magnet, and the other methods have spin only where it found one. Free molecules and solids were relaxed in rev-vdW-DF2 too, in cells and meshes of their own, and each method has one cutoff for them and the slab. Atoms count as bonded within 1.22 times the sum of their covalent radii plus 0.1 Å, and hollows of different stacking aren't told apart. Wavenumbers are with the slab held still, so by the reduced mass the stretch of a bond to one of its atoms is too low, by up to about half where that atom is much the lighter.", "search": "The learned potential PET-MAD relaxed 32 starts, which were made by docking it at random sites. It then tried 16 changes to the lowest. Another learned potential relaxed 48 more starts. DFT relaxed 2 of the proposed structures.", "known_errors": ["Against 9 binding energies of H, O and small molecules on Ru, Rh and Ir, derived from measurements, the mean absolute error was 0.33 eV (29% of the mean size) in rev-vdW-DF2, 0.49 (43%) in r²SCAN+rVV10, 0.33 (29%) in optB88-vdW and 0.29 (25%) in RPBE. In rev-vdW-DF2, all of them were too strong. RPBE's error is mostly that of NH₃ and two alkanes, which it binds too weakly or not at all. In rev-vdW-DF2, 7 differences between them of over 0.2 eV (0.61 on average) were 25% off, and 100% had the right sign. So rev-vdW-DF2 missed our pass mark (0.2 eV and 25%, with differences under 50% off and 85% right in sign). Trends between faces are barely tested. No measured case had a halogen, a precursor or a large ligand, or was on Mo or a compound.", "A random 75 early fragments were searched again, about three times as hard and from another seed. In rev-vdW-DF2 that found a state over 0.1 eV lower (3% of a mean formation energy) in 6 of them, by at most 0.8 eV. The larger ones among them had had about 50 to 65 starts on PET-MAD, where later ones have 112."], "formation_energy_eV": {"reaction": "NH3(g) → NH* + H2(g)", "rev-vdW-DF2": -1.03, "r²SCAN+rVV10": -1.01, "optB88-vdW": -1.13, "RPBE": -0.51, "range": "0.62 eV, 67% of their mean size (0.12 eV without RPBE)", "signs": "agree"}, "in_rev-vdW-DF2": {"bonded": "N to 2 Nb and 1 Si", "bonds_to_the_slab_Å": {"N1–Si(s)": [1.79], "N1–Nb(s)": [2.17, 2.27]}, "own_bonds_Å": {"N1–H2": 1.02}, "bader_charge_e": -1.26, "bader_charges_e": {"N1": -1.64, "H2": 0.38}, "work_function_eV": {"clean": 4.98, "with_it": 4.81}, "d_band_centre_of_the_bonded_atoms_when_clean_eV": 0.6, "largest_move_of_a_slab_atom_Å": 0.77, "wavenumbers_cm-1": "327 414 557 654 899 3392", "poses_and_their_eV_above_it_on_the_structures_mesh": [["N to 2 Nb and 1 Si", 0.0], ["N to 1 Nb and 2 Si", 0.07]], "structure_Å": "N1 0.00 0.00 0.05; H2 0.05 0.48 0.96; Nb(s) -1.17 1.12 -1.55; Nb(s) 1.82 -0.02 -1.14; Si(s) -1.24 -1.28 -0.13"}, "notes_on_the_results": {"doubts": ["It moves an atom of the slab by 0.77 Å, so it doesn't simply lie on the face as that was cut."]}, "run_times": ["a search for a fragment's poses with the learned potential PET-MAD (89 atoms): 93 s on 16 vCPUs (AMD EPYC).", "relaxations with a learned potential, and not DFT (89 atoms): 5 s on one shared H100.", "rev-vdW-DF2 relaxation of a slab, 3 runs (87 to 89 atoms): 33 to 644 s each on 16 vCPUs (AMD EPYC, Intel Xeon).", "rev-vdW-DF2 single point on a slab, with a search for lower electronic states, 4 runs (87 to 89 atoms): 16 to 336 s each on 16 vCPUs (AMD EPYC, Intel Xeon).", "r²SCAN+rVV10 single point on a slab, with a search for lower electronic states, 2 runs (87 to 89 atoms): 101 to 126 s each on 16 vCPUs (AMD EPYC).", "optB88-vdW single point on a slab, with a search for lower electronic states, 2 runs (87 to 89 atoms): 36 to 49 s each on 16 vCPUs (AMD EPYC).", "RPBE single point on a slab, with a search for lower electronic states, 2 runs (87 to 89 atoms): 31 to 58 s each on 16 vCPUs (AMD EPYC, Intel Xeon).", "rev-vdW-DF2 force constants of an adsorbate by finite differences in the DFT code (89 atoms): 217 s on 16 vCPUs (AMD EPYC)."]}